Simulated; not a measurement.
{"formula": "Ba2InWO6", "space_group": "I4/mmm", "property": "band gap and magnetic moments under pressure", "method": {"name": "r²SCAN+U (U = 3 eV on W), from cells of slightly less and more volume with the shape and atoms relaxed, at 0 K", "program": "dft", "known_error": "In our tests of r²SCAN on nine mostly stiff crystals without moments, the gap's dE/d ln V was on average 1.0 eV from the measured one and its dE/dP 7 meV per GPa, though a soft crystal's error per GPa can be many times that, and those tests say nothing of a magnet's slopes."}, "notes": ["The slopes leave out spin–orbit coupling, which can change them.", "The remaining notes are on the crystal's structure and ground state.", "The gap in r²SCAN+U may be too narrow, but a U on Mo or W can also open a gap in a crystal that is really a metal.", "The magnetic orders were compared without spin–orbit coupling, which is strong on W, and can change which is lowest.", "r²SCAN+U can choose the wrong magnetic order, or give one to a crystal that really has none.", "A U can give moments to a compound with one d electron that really has none, as it does the metal SrVO₃, and VO₂, whose ions really pair."], "values": {"gap_slope_with_pressure_meV_per_GPa": -9.4, "gap_slope_with_log_volume_eV": 1.48, "least_direct_gap_slope_with_log_volume_eV": 1.48, "log_moment_slope_with_log_volume": 0.26, "hydrostatic_bulk_modulus_GPa": 158}, "structure": {"cell": {"a": 5.896, "c": 8.173}, "sites": [["Ba", "4d", 0, 0.5, 0.25], ["In", "2a", 0, 0, 0], ["W", "2b", 0, 0, 0.5], ["O", "4e", 0, 0, 0.2661], ["O", "8h", 0.2577, 0.2577, 0]], "relaxed_in": "r²SCAN+U (U = 3 eV on W)", "starting_structure": "a calculated one from the Alexandria database"}, "ground_state": {"method": "r²SCAN+U", "program": "dft", "energy_above_hull_meV_per_atom": 22, "band_gap_eV": 1.46, "band_gap_with_spin_orbit_eV": 1.44, "magnetic_order": "antiferromagnetic"}, "notes_on_the_results": {"notes": ["With 2% less and more volume (steps of 0.02 in ln V), and the shape and atoms relaxed, in the same magnetic order, the pressure changes by +3.32 and −3.01 GPa, which is a bulk modulus of 158 GPa. Each 1% of volume changes a by 0.33% and c by 0.34%.", "The r²SCAN+U gap changes by −29 meV when squeezed and by +30 meV when stretched, so dE/d ln V is 1.48 eV and dE/dP is −9.4 meV per GPa.", "The least direct gap changes by −29 meV when squeezed and by +30 meV when stretched, so its dE/d ln V is 1.48 eV and its dE/dP is −9.4 meV per GPa.", "The integral of the spin density's size, which is 0.11 μB per atom, changes by −0.52% when squeezed and by +0.53% when stretched, so d ln m/d ln V is 0.26."]}, "run_times": {"this_property": ["r²SCAN+U relaxation in a fixed cell, 6 runs (20 atoms, 150 k-points, spin-polarised): from 17 s (1 step) to 33 s (4 steps) on 16 vCPUs (AMD EPYC), summing to 2.5 min.", "r²SCAN+U single point with band energies, 3 runs (20 atoms, 150 k-points, bands at 41 k-points, spin-polarised): 21 to 26 s each on 16 vCPUs (AMD EPYC), summing to 69 s.", "Together these used 58 vCPU-minutes."]}}